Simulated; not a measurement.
{"formula": "Ca2Ag3Al", "space_group": "Fmmm", "property": "electric field gradients and quadrupole couplings", "method": {"name": "r²SCAN", "program": "dft", "known_error": "In our tests on 74 crystals, 83 quadrupole couplings of various elements lay typically 10% from the measured ones, and within 25% four times in five, though small ones can be far off."}, "notes": ["The gradients are for atoms at rest. Vzz is the tensor's principal value of largest size. A coupling is the size of eQVzz/h, for the isotope's tabulated quadrupole moment Q (Stone, IAEA, INDC(NDS)-0833, 2021). A site's number counts its element's sites in the structure's order."], "caution": "Some of these results are doubtful; see the notes after them.", "values": {"sites": {"Ca1": {"Vzz_1e21_V_per_m2": 0.71, "asymmetry": 0.88, "isotope": "43Ca", "quadrupole_coupling_size_MHz": 0.696, "highest_NQR_line_MHz": 0.137}, "Ca2": {"Vzz_1e21_V_per_m2": 0.8, "asymmetry": 0.67, "isotope": "43Ca", "quadrupole_coupling_size_MHz": 0.789, "highest_NQR_line_MHz": 0.161}, "Ag1": {"Vzz_1e21_V_per_m2": 7.28, "asymmetry": 0.98}, "Ag2": {"Vzz_1e21_V_per_m2": 10.1, "asymmetry": 0.69}, "Al": {"Vzz_1e21_V_per_m2": 4.13, "asymmetry": 0.06, "Vzz_axis": "along a", "isotope": "27Al", "quadrupole_coupling_size_MHz": 14.7, "highest_NQR_line_MHz": 4.39}}}, "structure": {"cell": {"a": 7.361, "b": 9.333, "c": 16.212}, "sites": [["Ca", "8f", 0.25, 0.25, 0.25], ["Ca", "8g", 0.2441, 0, 0], ["Ag", "8i", 0, 0, 0.1717], ["Ag", "16m", 0, 0.241, 0.4142], ["Al", "8i", 0, 0, 0.333]], "relaxed_in": "r²SCAN", "starting_structure": "a calculated one from the Alexandria database"}, "ground_state": {"method": "r²SCAN", "program": "dft", "energy_above_hull_meV_per_atom": 69, "magnetic_order": "none"}, "notes_on_the_results": {"notes": ["By Löwdin's projections, Al's p orbital along the axis of Vzz holds 0.77 electrons, and the two across it 1.00 each on average. These counts move charge from anions to cations, so they compare only between sites with like neighbours, and to about 0.03 electron. In our tests such counts followed large changes of a gradient, but not always those of about 10%.", "At Ca1, Ca2, Ag1 and Ag2, a coarser mesh of k-points may change the gradient by up to a quarter, or by 0.04 × 10²¹ V/m² where it is small.", "Where the asymmetry is near 1, Vzz's sign and axis say little.", "The remaining notes are on the crystal's structure and ground state.", "The crystal lies 69 meV per atom above another structure of this formula, one from Alexandria in space group P6_3/mmc."]}, "run_times": {"this_property": ["r²SCAN single point with electric field gradients, 2 runs (12 atoms): 5 s (320 k-points) and 15 s (720 k-points) on 16 vCPUs.", "r²SCAN single point (12 atoms, 320 k-points): 18 s on 16 vCPUs (Intel Xeon).", "Together these used 10 vCPU-minutes."]}}